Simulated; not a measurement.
{"formula": "YTaPd2Sn2", "space_group": "Pmn2_1", "property": "Bader charges", "method": {"name": "r²SCAN, with Bader's analysis of the density", "program": "our DFT code", "known_error": "In our tests on over 100 crystals, our DFT code's and VASP's mean charges of an element differed by 0.01 e in the median, and by about 0.3 e at most, in perchlorates, where our DFT code's match a calculation with all the electrons."}, "notes": ["Sites are numbered by element in the order of the structure's list, and are given only where an element's atoms differ by 0.05 e or more.", "A Bader charge is not an oxidation state: in a salt it's usually smaller, and in an alloy it also counts how the atoms share the space.", "Our own script averages the atoms' charges, and gives any maximum of the density on a bond between two like atoms of a non-metal or metalloid to those atoms.", "The values leave out spin–orbit coupling.", "The remaining notes are on the crystal's structure and ground state.", "In an intermetallic compound, boride, carbide or silicide of a transition metal, the gap in r²SCAN can be too wide as well as too narrow."], "structure": {"cell": {"a": 4.489, "b": 9.04, "c": 6.424}, "sites": [["Y", "2a", 0, 0.1213, 0], ["Ta", "2a", 0, 0.6233, 0.0044], ["Pd", "2a", 0, 0.3905, 0.2642], ["Pd", "2a", 0, 0.8535, 0.2375], ["Sn", "2a", 0, 0.1339, 0.4928], ["Sn", "2a", 0, 0.6214, 0.5169]], "relaxed_in": "r²SCAN", "starting_structure": "a calculated one from the Open Quantum Materials Database"}, "values": {"mean_charges_e": {"Y": 1.7, "Ta": 1.37, "Pd": -1.36, "Sn": -0.17}, "charges_of_unlike_sites_e": {"Sn1": -0.32, "Sn2": -0.03}, "mean_basin_volumes_Å3": {"Y": 15.7, "Ta": 17.2, "Pd": 23.1, "Sn": 25.7}}, "ground_state": {"method": "r²SCAN", "program": "our DFT code", "energy_above_hull_meV_per_atom": 45, "magnetic_order": "none"}, "run_times": {"this_property": ["Our DFT code, r²SCAN single point with Bader charges (12 atoms, 140 k-points): 65 s on 4 vCPUs (Intel Xeon)."]}}